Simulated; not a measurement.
{"formula": "CuGaTe2", "space_group": "I-42d", "property": "the elastic constants, and the bulk, shear and Young's moduli", "method": {"name": "small strains, starting from the crystal as relaxed in AM05", "program": "VASP 6.6.1", "run_in": "AM05", "as_run": ["VASP strained the relaxed crystal, in AM05."], "in_general": "The cell is strained slightly along each independent direction, its atoms are relaxed, and the elastic constants are read from the stresses, in the ground state's own method and magnetic order. The moduli are Hill's means for a dense polycrystal at 0 K. They say how a perfect crystal gives at first, and nothing of when it yields or breaks. Our DFT code, VASP or ABINIT gives the forces and stresses, and our own scripts fit the constants to them. Outside our DFT code they also relax the atoms, and they correct VASP's stress for its cutoff."}, "notes": ["VASP strained the relaxed crystal, in AM05."], "values": {"bulk_modulus_in_GPa": 53, "shear_modulus_in_GPa": 27, "Young's_modulus_in_GPa": 69}, "structure": {"cell": {"a": 6.003, "c": 11.987}, "sites": [["Cu", "4a", 0, 0, 0], ["Ga", "4b", 0, 0, 0.5], ["Te", "8d", 0.2357, 0.25, 0.125]], "relaxed_in": "AM05", "starting_structure": "a calculated one from the Materials Project"}, "notes_on_the_results": {"notes": ["Elastic constants in GPa (atoms relaxed under strains of about 1%, x along a and y in the plane of a and b): C₁₁ = 77.1, C₁₂ = 41.9, C₁₃ = 41.6, C₃₃ = 76.6, C₄₄ = 35.7, C₆₆ = 35.9.", "A polycrystal, by Hill's mean: bulk modulus 53.4 GPa, shear modulus 26.9 GPa, Young's modulus 69.1 GPa, Poisson's ratio 0.28."]}, "run_times": {"this_calculation": ["The learned potential PET-OMat, finite-difference Hessian to precondition DFT's relaxation, 4 runs (8 atoms): 9 to 10 s each on 4 vCPUs (Intel Xeon), summing to 39 s.", "VASP, AM05 relaxation in a fixed cell for the elastic constants, 4 runs (8 atoms, 11×11×11 k-mesh, 3 steps): 6.4 to 32 min each on 16 vCPUs, summing to 67 min.", "Together these used 18 vCPU-hours."]}}